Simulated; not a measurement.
{"formula": "CsBe4(BO3)3", "space_group": "Pnma", "property": "effective masses", "method": {"name": "r²SCAN without spin–orbit coupling or phonons, as the bare bands' conductivity masses, averaged over each edge's carriers at 300 K", "program": "The DFT code and BoltzTraP2 26.3.1", "known_error": "We have no test on bands as narrow as its holes', whose masses depend strongly on the functional, and whose real carriers often hop as small polarons, while in our tests the electrons' masses of 12 semiconductors were 8% off HSE06's."}, "notes": ["A carrier's mass is the harmonic mean over directions.", "The distance to the next band is the least at one k-point, among the states within 0.1 eV of the edge.", "Coordinates of k are in the reciprocal axes of the conventional cell.", "The remaining notes are on the crystal's structure and ground state.", "The gap in r²SCAN is typically 20 to 30% too narrow, by our tests."], "caution": "Some of these results are doubtful; see the notes after them.", "values": {"electron_mass_mₑ": 0.61, "electron_masses_by_direction_mₑ": {"along a": 0.56, "along c": 0.6, "along b": 0.68}, "electron_density_of_states_mass_mₑ": 0.59, "effective_density_of_conduction_states_at_300_K_per_cm3": 1.1e+19, "conduction_bottom_at": "Γ", "distance_to_the_next_conduction_band_eV": 0.34, "hole_mass_mₑ": 10, "hole_masses_by_direction_mₑ": {"along c": 6.1, "along b": 11, "along a": 21}, "hole_density_of_states_mass_mₑ": 12, "effective_density_of_valence_states_at_300_K_per_cm3": 1.1e+21, "valence_top_at": "near k = (0.33, 0, 0)", "distance_to_the_next_valence_band_eV": 0.0}, "structure": {"cell": {"a": 8.386, "b": 13.371, "c": 6.46}, "sites": [["Cs", "4c", 0.0842, 0.25, 0.1584], ["Be", "8d", 0.0628, 0.5586, 0.4122], ["Be", "8d", 0.2257, 0.1423, 0.6434], ["B", "4c", 0.4533, 0.25, 0.8143], ["B", "8d", 0.173, 0.5312, 0.809], ["O", "4c", 0.3042, 0.25, 0.7268], ["O", "8d", 0.0289, 0.1619, 0.6418], ["O", "8d", 0.0526, 0.5336, 0.6606], ["O", "8d", 0.203, 0.6114, 0.927], ["O", "8d", 0.2402, 0.5578, 0.322]], "relaxed_in": "r²SCAN", "starting_structure": "a calculated one from the Materials Project"}, "ground_state": {"method": "r²SCAN", "program": "dft", "energy_above_hull_meV_per_atom": 0, "magnetic_order": "none"}, "notes_on_the_results": {"notes": ["A check of the slopes at some points suggests that the interpolation makes the holes about 11% too heavy."]}, "run_times": {"this_property": ["r²SCAN single point with band energies, 6 runs (68 atoms, 18 k-points): from 8 s (bands at 1 k-point) to 89 s (bands at 320 k-points) on 16 vCPUs (AMD EPYC), summing to 5.5 min.", "BoltzTraP2, band interpolation and Boltzmann transport (68 atoms, 16 bands, 260 irreducible k-points): 6 s on 4 vCPUs (AMD EPYC).", "Together these used 88 vCPU-minutes."]}}